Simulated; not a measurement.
{"formula": "Y6CrTe2", "space_group": "P-62m", "property": "magnetic ground state among collinear orders", "method": {"name": "r²SCAN+rVV10", "program": "dft", "known_error": "On metals of V to Ni other than oxides and halides in our tests, it told rightly whether a magnet has a net moment or is an antiferromagnet in 82 of 96, made strong magnets' net moments 14% too large on average, and gave moments to 13 of 22 that have no magnetic order. Its competing phases and elements may have used any of our builds. Put on one zero, their energies agreed within 0.13 meV per atom in nine of ten, but about one magnetic run in fifty ended in another state."}, "notes": ["The moments are spins alone, and a site's is that within a sphere whose radius is about 0.4 of its atom's shortest bond.", "A label such as Y1 counts that element's sites, in the structure's order.", "The values with spin–orbit coupling rest on a further run, with no atom moved and the spins started along c. All the others leave it out.", "Plain r²SCAN's moments in the antiferromagnetic metals that we tested were about right where the measured ones are large, but 1 to 2 μB too high where those are about 2 μB or less. Plain r²SCAN also gives moments, small or large, to many metals that have no magnetic order.", "r²SCAN puts the magnetic metals Cr, Fe and Co too low in energy beside many of their compounds, so this crystal's energy above the hull may be too high."], "caution": "Some of these results are doubtful; see the notes after them.", "values": {"magnetic_order": "antiferromagnetic", "kind_of_order_is_decided_in_this_method": true, "net_moment_μB_per_formula_unit": 0.0, "site_moments_μB": {"Y1": [0.34, -0.34], "Cr": [3.5, -3.5]}, "with_spin_orbit": {"sizes_of_spin_moments_μB": {"Y": {"from": 0.0, "to": 0.34}, "Cr": 3.49}}, "without_it_on_the_same_k_points": {"sizes_of_spin_moments_μB": {"Y": {"from": 0.0, "to": 0.34}, "Cr": 3.5}}, "list_of_orders": [{"order": "parallel spins on Cr", "energy_meV_per_magnetic_atom": 0}, {"order": "the ground state's order (spins opposed in all of the Cr–Cr pairs at 4.13 Å and none at 8.34 Å)", "energy_meV_per_magnetic_atom": 3.7}, {"order": "spins opposed in none of the Cr–Cr pairs at 4.13 Å and 1/3 at 8.34 Å", "energy_meV_per_magnetic_atom": 4.2}, {"order": "spins opposed in none of the Cr–Cr pairs at 4.13 Å and 2/3 at 8.34 Å", "energy_meV_per_magnetic_atom": 22}]}, "structure": {"cell": {"a": 8.28, "c": 4.208}, "sites": [["Y", "3f", 0.402, 0, 0], ["Y", "3g", 0.7558, 0, 0.5], ["Cr", "1a", 0, 0, 0], ["Te", "2d", "1/3", "2/3", 0.5]], "relaxed_in": "r²SCAN+rVV10", "starting_structure": "a calculated one from the Alexandria database"}, "ground_state": {"method": "r²SCAN+rVV10", "program": "dft", "energy_above_hull_meV_per_atom": 44}, "notes_on_the_results": {"notes": ["By their coarse meshes of k-points, the list's energies can be several meV off.", "Spins are opposed in all of the Cr–Cr pairs at 4.21 Å. The spins form alternating (001) layers, 4.2 Å apart.", "This is the lowest state found from five collinear starts. The list's distances and energies, per Cr, are from rougher runs with fewer k-points, on the structure relaxed from parallel spins. With the two compared states relaxed and with the full k-points, this state lies 5.7 meV per Cr below the state whose large Cr spins are parallel. The list leaves out further states, from +62 up."]}}